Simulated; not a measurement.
{"molecule": "Ni(CO)2(NH3)", "what": "The cross section and rate for the ionisation of amminedicarbonylnickel by electrons, with its polarisability, in the gas", "formula": "C2H3NNiO2", "ligands": {"CO": "carbonyl", "NH3": "ammine"}, "about": "Each species is calculated as one molecule in vacuum, in its lowest form found. Molecules are chosen to fill series, and some have never been made.", "series": ["The ions of M(CO)2(NH3), in the gas", "The ions of Ni(CO)2L (L neutral), in the gas", "The ions of Ni(CO)ₙ(NH3), in the gas"], "method": {"structure": "The lowest form found of the neutral, a singlet, from starts that the learned potential OrbMol-v2 proposed. It was relaxed in ωB97X-D3(BJ), in PySCF.", "cross_section": "The binary-encounter-Bethe (BEB) model of Kim and Rudd (Phys. Rev. A 50, 3954), a formula with no fitted constant, on the binding and kinetic energies of Hartree–Fock orbitals from PySCF 2.15.1. Those are in def2-TZVP. The level with the largest share (96%) of the orbital that ωB97X-D3(BJ)'s ion lacks is moved to ωB97M-V's vertical ionisation energy, as is any that lies above that, and the others keep Hartree–Fock's energies, which are often too deep. The rates depend strongly on those levels, so they're rougher than the peak. It's the total over all the ions that a collision gives, but leaves out excitation followed by autoionisation. Orbitals of like energies are listed together. Atoms beyond Ne have that basis uncontracted, and SBKJC core potentials, after Huo and Kim (Chem. Phys. Lett. 319, 576). Ionisation from those cores is left out.", "on_G₀W₀'s_levels": "The same sum, on ωB97X-D3(BJ)'s orbitals in that basis, with their binding energies from PySCF's G₀W₀ (density-fitted, by analytic continuation), and with no level moved. Each estimates a band of the photoelectron spectrum, without spin–orbit coupling, though beyond about 20 eV a real band often breaks up into satellites. Levels that DFT puts deeper than 40 eV only keep DFT's energies, and are marked so. A level's make-up is Löwdin's, in the free atoms' orbitals.", "dipole_and_polarisability": "ωB97M-V without its VV10 term, in PySCF, with all electrons in x2c-TZVPPall and diffuse functions. The polarisability is the electronic part alone, from the dipole in small static fields."}, "checks_against_measurements": ["On 1 measured peak cross section of a transition metal's compound, BEB on Hartree–Fock's levels is off by 0.30 Å² (2.0%), but that is too few to judge. BEB on G₀W₀'s levels is off by 9.7%.", "The rates, and the cross sections away from the peak, aren't checked.", "On 23 measured first photoelectron bands of transition metals' compounds (mostly closed shells), G₀W₀ is off by a mean of 0.25 eV (2.6%) and at most 0.7 eV, which passes the limit of 5% that was set beforehand. Their deeper levels aren't checked.", "On 16 measured polarisabilities (of hydrides, halides, three metallocenes and OsO4), ωB97M-V is off by a mean of 0.31 Å³ (3.6%), which passes the limit of 6% that was set beforehand, as do its trends. It had no case like this one, so this counts as unchecked."], "doubts": ["Some of these results are doubtful; see the notes after them."], "vertical_ionisation_energy_eV": {"ωB97M-V": 6.94, "PBE0-D3(BJ)": 7.05, "r²SCAN-D4": 7.58, "B2GP-PLYP-D3(BJ)": 8.68, "CCSD(T)": 7.44}, "Hartree–Fock_orbitals_[binding_eV,kinetic_eV,electrons]": [[7.6, 135.9, 2], [10.0, 171.8, 2, "moved to the ionisation energy"], [10.6, 204.5, 2], [11.1, 208.4, 2], [11.4, 221.6, 2], [14.4, 50.8, 2], [16.2, 54.8, 4], [16.3, 64.1, 2], [16.5, 75.1, 2], [16.6, 53.9, 2], [17.2, 58.1, 2], [18.9, 36.8, 4], [20.9, 69.4, 4], [32.9, 49.3, 2], [39.9, 77.5, 4], [84.2, 125.6, 6], [130.0, 66.2, 2], [308.5, 436.2, 4], [424.7, 601.9, 2], [560.9, 794.4, 4]], "BEB_cross_section_Å²": {"8 eV": 0.115, "10 eV": 0.449, "12 eV": 0.828, "15 eV": 1.47, "20 eV": 3.13, "30 eV": 6.6, "50 eV": 10.1, "70 eV": 11.5, "100 eV": 12.0, "200 eV": 10.8, "500 eV": 7.14, "1000 eV": 4.58}, "its_peak": {"eV": 103, "Å²": 12.0}, "BEB_rate_coefficient_for_Maxwellian_electrons_m³_per_s": {"kT = 2 eV": {"value": 5e-16, "with_the_methods'_highest_and_lowest_ionisation_energies": [2.3e-16, 5e-16]}, "kT = 3 eV": {"value": 2.7e-15, "with_the_methods'_highest_and_lowest_ionisation_energies": [1.6e-15, 2.7e-15]}, "kT = 5 eV": {"value": 1.4e-14, "with_the_methods'_highest_and_lowest_ionisation_energies": [1.1e-14, 1.4e-14]}, "kT = 10 eV": {"value": 6.9e-14, "with_the_methods'_highest_and_lowest_ionisation_energies": [6.1e-14, 6.9e-14]}}, "on_G₀W₀'s_levels": {"G₀W₀_levels_[binding_eV,kinetic_eV,electrons,make-up]": [[7.0, 173.7, 2, "68% Ni 3d"], [7.2, 207.0, 2, "88% Ni 3d"], [7.4, 163.5, 2, "64% Ni 3d"], [7.4, 216.7, 2, "93% Ni 3d"], [7.7, 202.4, 2, "87% Ni 3d"], [13.2, 58.0, 2, "76% N 2p"], [14.0, 73.1, 2, "32% C 2s, 26% C 2p"], [15.0, 56.1, 10, "59% O 2p, 28% C 2p"], [18.1, 37.4, 4, "66% N 2p, 31% H 1s"], [18.2, 68.8, 4, "48% O 2p, 22% C 2s"], [29.2, 50.2, 2, "61% N 2s, 35% H 1s"], [33.8, 78.6, 4, "58% O 2s"], [72.1, 125.3, 6, "99% Ni 3p", "DFT's"], [113.0, 66.0, 2, "97% Ni 3s", "DFT's"], [281.9, 435.4, 4, "100% C 1s", "DFT's"], [393.5, 601.4, 2, "100% N 1s", "DFT's"], [524.3, 793.7, 4, "100% O 1s", "DFT's"]], "BEB_cross_section_Å²": {"8 eV": 0.212, "10 eV": 0.885, "12 eV": 1.51, "15 eV": 2.41, "20 eV": 4.87, "30 eV": 8.88, "50 eV": 12.8, "70 eV": 14.2, "100 eV": 14.6, "200 eV": 13.0, "500 eV": 8.57, "1000 eV": 5.48}, "its_peak": {"eV": 98, "Å²": 14.6}, "BEB_rate_coefficient_for_Maxwellian_electrons_m³_per_s": {"kT = 2 eV": 9e-16, "kT = 3 eV": 4.6e-15, "kT = 5 eV": 2.1e-14, "kT = 10 eV": 9.6e-14}, "agreement": "Its first level, at 7.04 eV, is 1% above ωB97M-V's vertical ionisation energy without its spin–orbit shift. Its peak is 22% above that on Hartree–Fock's levels, and its rate at kT = 3 eV is 71% above theirs."}, "in_ωB97M-V": {"dipole_moment_D": 5.58, "mean_polarisability_Å³": 10.6}, "atoms_in_ωB97X-D3(BJ)_Å": "Ni 0.000 0.000 0.000; C -0.200 0.550 -1.664; O -0.210 0.947 -2.737; C 1.546 0.214 0.823; O 2.589 0.407 1.251; N -1.587 -0.872 0.988; H -2.177 -1.411 0.365; H -1.295 -1.476 1.747; H -2.161 -0.136 1.387", "notes_on_the_results": {"doubts": ["ωB97M-V is 0.50 eV from CCSD(T) for the vertical ionisation energy, so the main value is unsure.", "CCSD(T) is unsure, since its triples move it by 0.94 eV for the vertical ionisation energy.", "The double hybrid lies 1.10 eV outside the other functionals' range for the vertical ionisation energy. Either side may be wrong, as where one determinant describes a species badly."]}, "run_times": ["ωB97X-D3(BJ) relaxations of a neutral species, with its vibrations, and its single points in four functionals and with spin–orbit coupling, and its ions at that structure, its Hartree–Fock orbitals and its dipole in small fields, in PySCF (9 atoms): 794 s on 4 vCPUs (AMD EPYC).", "ωB97X-D3(BJ) single points of a neutral and its cation, with the neutral's Hartree–Fock orbitals and G0W0 levels, in PySCF (9 atoms): 97 s on 4 vCPUs (Intel Xeon)."]}